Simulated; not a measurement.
{"formula": "Mg14NiFeO16", "space_group": "P4/mmm", "property": "magnetic ground state among collinear orders", "method": {"name": "r²SCAN+U (U = 2.4 eV on Ni and 2.5 eV on Fe)", "program": "dft", "known_error": "On oxides and halides with a U in our tests, it told rightly whether a magnet has a net moment or is an antiferromagnet in 158 of 184, missed measured ordered moments by 0.3 μB on average, and gave an order to 10 of 11 that really have none. Its competing phases and elements may have used any of our builds. Put on one zero, their energies agreed within 0.13 meV per atom in nine of ten, but about one magnetic run in fifty ended in another state."}, "notes": ["The moments are spins alone, and a site's is that within a sphere whose radius is about 0.4 of its atom's shortest bond.", "A label such as O5 counts that element's sites, in the structure's order.", "In our tests on oxides, the gap in r²SCAN with a U missed measured ones by 0.5 eV on average, and was about as often too wide as too narrow."], "caution": "Some of these results are doubtful; see the notes after them.", "values": {"magnetic_order": "antiferromagnetic", "kind_of_order_is_decided_in_this_method": true, "net_moment_μB_per_formula_unit": 0.0, "site_moments_μB": {"Ni": [1.67, -1.67], "Fe": [3.43, -3.43], "O5": [0.04, -0.04], "O6": [0.03, -0.03]}, "list_of_orders": [{"order": "the ground state's order (spins opposed in all of the Ni–Ni pairs at 4.20 Å, all of the Fe–Fe pairs at 4.20 Å and all of the Fe–Ni pairs at 5.97 Å)", "energy_meV_per_magnetic_atom": -43}, {"order": "spins opposed in all of the Ni–Ni pairs at 4.20 Å, all of the Fe–Fe pairs at 4.20 Å and half of the Fe–Ni pairs at 5.97 Å", "energy_meV_per_magnetic_atom": -42}, {"order": "spins opposed in all of the Ni–Ni pairs at 4.20 Å, all of the Fe–Fe pairs at 4.20 Å and none of the Fe–Ni pairs at 5.97 Å", "energy_meV_per_magnetic_atom": -41}, {"order": "Fe opposed to Ni (spins opposed in none of the Ni–Ni pairs at 4.20 Å, none of the Fe–Fe pairs at 4.20 Å and all of the Fe–Ni pairs at 5.97 Å)", "energy_meV_per_magnetic_atom": -1.4}, {"order": "parallel spins", "energy_meV_per_magnetic_atom": 0}]}, "structure": {"cell": {"a": 8.44, "c": 4.2}, "sites": [["Mg", "2e", 0, 0.5, 0.5], ["Mg", "4k", 0.2495, 0.2495, 0.5], ["Mg", "4l", 0.2485, 0, 0], ["Mg", "4n", 0.2471, 0.5, 0], ["Ni", "1b", 0, 0, 0.5], ["Fe", "1d", 0.5, 0.5, 0.5], ["O", "1a", 0, 0, 0], ["O", "1c", 0.5, 0.5, 0], ["O", "2f", 0, 0.5, 0], ["O", "4j", 0.2502, 0.2502, 0], ["O", "4m", 0.2502, 0, 0.5], ["O", "4o", 0.2436, 0.5, 0.5]], "relaxed_in": "r²SCAN+U (U = 2.4 eV on Ni and 2.5 eV on Fe)", "starting_structure": "a calculated one from the Materials Project"}, "ground_state": {"method": "r²SCAN+U", "program": "dft", "energy_above_hull_meV_per_atom": 10}, "notes_on_the_results": {"notes": ["By their coarse meshes of k-points, the list's energies can be several meV off.", "The lowest calculated mixture of competing phases rests on the fitted energy of Ni, with which that metal's compounds are usually off by 0.1 eV for each of its atoms, and seldom by over 0.3. Alloys and other metal-rich compounds of Ni are left out in r²SCAN+U, and one of them might lower the mixture.", "Spins are opposed in all of the Fe–Fe pairs at 4.20 Å and in all of the Ni–Ni pairs at 4.20 Å. The pairs that O bridges at over 140° are Fe–O–Fe at 4.20 Å (180°), all opposed; and Ni–O–Ni at 4.20 Å (180°), all opposed.", "This is the lowest state found from nine collinear starts. The list's distances and energies, per Ni or Fe atom, are from rougher runs with fewer k-points, on the structure relaxed from parallel spins. With the full k-points, and relaxed only where that promised a gain, this state lies 43 meV per Ni or Fe atom below parallel spins. Relaxing this order promised next to no gain, so its structure is the one to which the parallel start relaxed. The list leaves out further states, from −24 up.", "The electrons with a U may settle in several states, and this is the lowest that a search found in this cell. A run that starts from free atoms' orbitals, with high parallel spins, ends instead in a metal. That lies 22 meV per atom above the lowest state that a search of the orbitals finds, with both on a starting guess that a learned potential had relaxed and DFT hadn't."]}}